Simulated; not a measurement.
{"material": "amorphous B₀.₇Si₀.₃O₁N₀.₄₃ on Si", "family": "amorphous insulators on silicon, germanium and other cubic channels", "design": {"channel": "Si", "host": "B", "guest": "Si", "share": 0.3, "nitrogen": 0.3}, "what": "one periodic stack of amorphous B₀.₇Si₀.₃O₁N₀.₄₃ and Si(001), with two interfaces", "formula": "B42N30O70Si106", "method": "A stack is periodic, with two abrupt interfaces on Si(001), and has no native oxide, interlayer, hydrogen or fixed charge. The insulator has just enough extra anions to take the electrons of the faces' cut bonds. The insulator was melted and quenched between the faces by the learned potential PET-MAD, with every mass set to 25 u, under restraints that keep the channel whole, its back bonds free of anions, the anions apart and the film unpolarised. Then r²SCAN relaxed it for up to about eight steps at one k-point, with the channel's inner planes held, and lined up the two sides by the potentials at their atoms. The insulator's edges are medians over 6 cells of the glass alone, which PET-MAD quenched and r²SCAN relaxed. They are from PBE0 with 1/ε∞ of exact exchange, in one snapshot of PET-MAD's zero-point and 300 K vibrations. The channel's edges are HSE06's at r²SCAN's lattice, with the valence edge raised as spin–orbit coupling raises r²SCAN's. The code is our DFT code, but for the channel's lattice and spin–orbit shift and the glass's ε∞, which are VASP's.", "check_against_measurements": {"summary": "This method failed its check, against internal photoemission from one group on 12 channels and photoemission from seven groups on silicon. Between channels, a change in the insulator's conduction edge over the channel's valence edge was 0.68 eV off (root mean square), where 0.5 was allowed and predicting no change gives 0.70. A change of insulator was 0.69 eV off for electrons, against 0.64, and 0.87 for holes, against 0.92. Without silica, both were about twice as far off as predicting no change. Against internal photoemission, the conduction edges of insulators other than silica lay 0.5 eV too low on silicon, on average, and 0.5 eV too high on germanium. Barriers for holes were 0.7 eV too high on average, and Al₂O₃'s and HfO₂'s on silicon 0.9 to 2.3 eV too high. Nine of the alloy channels weren't compared, SiGe among them. The channel's gap, which the barrier for electrons subtracts, is unchecked, as are the density, the permittivity and the bonds.", "properties": {}}, "caveats": ["The potential feels no long-range field, and it sets where the ions near the interface end up, and so the interface's dipole. Melting eight pairs again in r²SCAN moved their mean barriers by up to 0.7 eV, and the standard errors leave that out.", "A stack has a gap if r²SCAN gives it over 0.3 eV at its one k-point. The others are averaged in, and the mean is unsound if they are the majority.", "By our own rule, a cell is partly crystallised if its cations' strongest Bragg peak is over half a perfect crystal's. Glassy ones have 0.15 to 0.4 of it, and some lie between.", "The hybrid's gaps of these glasses can miss those of real films by about 2 eV either way. Silica's is 9.9 eV against a measured 8.9 (Afanas'ev and Stesmans, 2000)."], "this_stack": {"electron_barrier_ev": 4.249, "hole_barrier_ev": 2.502, "r2scan_gap_at_one_k_point_ev": 0.041}, "mean_of_all_stacks": {"electron_barrier_ev": 3.268, "hole_barrier_ev": 3.485, "percent_with_a_gap": 50.0}, "partly_crystallised": false, "strongest_bragg_peak_of_the_cations": 0.167, "mean_atom_of_the_channel_faces": {"bonds_to_insulator_anions": 1.812, "bonds_to_insulator_cations": 0.062, "bonds_along_the_face": 0.125, "share_with_under_four_bonds": 0.062}, "largest_force_left_ev_angstrom": 0.09, "quench_ps": 13.8, "structure_from_learned_potential": {"lattice_angstrom": [[10.88, 0.0, 0.0], [0.0, 10.88, 0.0], [0.0, 0.0, 32.157]], "sites_fractional": [["Si", 0.9601, 0.9436, 0.4205], ["Si", 0.2382, 0.2688, 0.434], ["Si", 0.9724, 0.482, 0.4198], ["Si", 0.2741, 0.773, 0.4213], ["Si", 0.4718, 0.9769, 0.4156], ["Si", 0.7698, 0.2778, 0.4211], ["Si", 0.549, 0.5444, 0.4263], ["Si", 0.7409, 0.7472, 0.412], ["Si", 0.1234, 0.3758, 0.3821], ["Si", 0.3584, 0.135, 0.3864], ["Si", 0.1222, 0.867, 0.38], ["Si", 0.3825, 0.6227, 0.3845], ["Si", 0.629, 0.3875, 0.3805], ["Si", 0.8757, 0.1195, 0.3843], ["Si", 0.6187, 0.8808, 0.375], ["Si", 0.8677, 0.6159, 0.3753], ["Si", 0.001, 0.2449, 0.34], ["Si", 0.2466, 0.0013, 0.3399], ["Si", 0.9986, 0.7449, 0.3371], ["Si", 0.2521, 0.5007, 0.3404], ["Si", 0.4964, 0.2526, 0.342], ["Si", 0.7518, 0.0068, 0.3377], ["Si", 0.4946, 0.746, 0.3374], ["Si", 0.7464, 0.4959, 0.3341], ["Si", 0.125, 0.125, 0.296], ["Si", 0.375, 0.375, 0.296], ["Si", 0.125, 0.625, 0.296], ["Si", 0.375, 0.875, 0.296], ["Si", 0.625, 0.125, 0.296], ["Si", 0.875, 0.375, 0.296], ["Si", 0.625, 0.625, 0.296], ["Si", 0.875, 0.875, 0.296], ["Si", 0.0, 0.0, 0.2537], ["Si", 0.25, 0.25, 0.2537], ["Si", 0.0, 0.5, 0.2537], ["Si", 0.25, 0.75, 0.2537], ["Si", 0.5, 0.0, 0.2537], ["Si", 0.75, 0.25, 0.2537], ["Si", 0.5, 0.5, 0.2537], ["Si", 0.75, 0.75, 0.2537], ["Si", 0.125, 0.375, 0.2115], ["Si", 0.375, 0.125, 0.2115], ["Si", 0.125, 0.875, 0.2115], ["Si", 0.375, 0.625, 0.2115], ["Si", 0.625, 0.375, 0.2115], ["Si", 0.875, 0.125, 0.2115], ["Si", 0.625, 0.875, 0.2115], ["Si", 0.875, 0.625, 0.2115], ["Si", 0.0, 0.25, 0.1692], ["Si", 0.25, 0.0, 0.1692], ["Si", 0.0, 0.75, 0.1692], ["Si", 0.25, 0.5, 0.1692], ["Si", 0.5, 0.25, 0.1692], ["Si", 0.75, 0.0, 0.1692], ["Si", 0.5, 0.75, 0.1692], ["Si", 0.75, 0.5, 0.1692], ["Si", 0.125, 0.125, 0.1269], ["Si", 0.375, 0.375, 0.1269], ["Si", 0.125, 0.625, 0.1269], ["Si", 0.375, 0.875, 0.1269], ["Si", 0.625, 0.125, 0.1269], ["Si", 0.875, 0.375, 0.1269], ["Si", 0.625, 0.625, 0.1269], ["Si", 0.875, 0.875, 0.1269], ["Si", 0.9963, 0.0021, 0.0824], ["Si", 0.2497, 0.2521, 0.0831], ["Si", 0.0047, 0.497, 0.0864], ["Si", 0.2512, 0.7474, 0.086], ["Si", 0.5007, 0.0008, 0.0839], ["Si", 0.748, 0.2491, 0.0835], ["Si", 0.5029, 0.4992, 0.0826], ["Si", 0.7525, 0.75, 0.0818], ["Si", 0.1251, 0.3799, 0.0411], ["Si", 0.3791, 0.1313, 0.0413], ["Si", 0.1245, 0.8668, 0.0443], ["Si", 0.3742, 0.6265, 0.0425], ["Si", 0.6278, 0.3748, 0.0386], ["Si", 0.8666, 0.1256, 0.0383], ["Si", 0.6301, 0.8837, 0.0398], ["Si", 0.8832, 0.6135, 0.0427], ["Si", 0.9635, 0.2897, 0.0026], ["Si", 0.267, 0.9802, 0.0053], ["Si", 0.0243, 0.7177, 0.0004], ["Si", 0.2413, 0.5177, 0.9971], ["Si", 0.5152, 0.2404, 0.9939], ["Si", 0.7232, 0.0278, 0.9893], ["Si", 0.4837, 0.7703, 0.0015], ["Si", 0.804, 0.4492, 0.0023], ["B", 0.7686, 0.071, 0.7281], ["N", 0.7665, 0.0105, 0.7637], ["N", 0.9955, 0.1636, 0.6773], ["Si", 0.2484, 0.1762, 0.5859], ["Si", 0.5964, 0.6998, 0.8386], ["B", 0.8584, 0.3745, 0.5363], ["O", 0.0981, 0.5226, 0.5474], ["N", 0.8778, 0.3047, 0.7703], ["O", 0.637, 0.8681, 0.4976], ["O", 0.5024, 0.2467, 0.6756], ["Si", 0.5329, 0.145, 0.9246], ["O", 0.1394, 0.2327, 0.4704], ["O", 0.5635, 0.8848, 0.7465], ["O", 0.5364, 0.593, 0.8085], ["O", 0.8147, 0.0389, 0.4752], ["O", 0.9584, 0.3095, 0.522], ["Si", 0.9524, 0.3962, 0.6496], ["O", 0.6212, 0.5571, 0.9155], ["Si", 0.1552, 0.4249, 0.58], ["O", 0.0157, 0.0006, 0.6258], ["N", 0.6366, 0.6701, 0.4454], ["N", 0.4971, 0.673, 0.5253], ["N", 0.2538, 0.8829, 0.7953], ["B", 0.1167, 0.9379, 0.9456], ["O", 0.7737, 0.7668, 0.7181], ["O", 0.1021, 0.4335, 0.9182], ["B", 0.7758, 0.7859, 0.8356], ["O", 0.6027, 0.175, 0.8815], ["O", 0.0748, 0.231, 0.7449], ["Si", 0.4393, 0.3527, 0.7038], ["N", 0.5012, 0.7148, 0.8827], ["Si", 0.2066, 0.5009, 0.8896], ["O", 0.5209, 0.4656, 0.4688], ["N", 0.3831, 0.885, 0.9831], ["Si", 0.9629, 0.8324, 0.5597], ["N", 0.6569, 0.5463, 0.662], ["B", 0.9516, 0.8996, 0.6391], ["B", 0.5981, 0.5426, 0.6228], ["O", 0.9263, 0.8772, 0.6793], ["N", 0.1941, 0.2921, 0.5538], ["O", 0.0452, 0.3971, 0.6115], ["O", 0.5216, 0.0267, 0.6365], ["O", 0.1679, 0.825, 0.9397], ["B", 0.0373, 0.0516, 0.8267], ["B", 0.9815, 0.5718, 0.5468], ["B", 0.8928, 0.7993, 0.7103], ["N", 0.3282, 0.3984, 0.8864], ["O", 0.2122, 0.7196, 0.466], ["B", 0.733, 0.5008, 0.9167], ["B", 0.551, 0.6161, 0.5558], ["O", 0.3278, 0.4507, 0.9631], ["O", 0.2821, 0.8661, 0.8684], ["Si", 0.8669, 0.4592, 0.7594], ["O", 0.1002, 0.8903, 0.553], ["Si", 0.6406, 0.9531, 0.7853], ["O", 0.2263, 0.2672, 0.9407], ["N", 0.339, 0.6769, 0.8218], ["O", 0.0669, 0.6958, 0.7984], ["O", 0.8779, 0.8575, 0.84], ["O", 0.6051, 0.8454, 0.6655], ["B", 0.3776, 0.3712, 0.8469], ["B", 0.0779, 0.647, 0.8379], ["O", 0.3228, 0.0924, 0.6765], ["O", 0.9744, 0.6952, 0.542], ["B", 0.2101, 0.9052, 0.8361], ["N", 0.7497, 0.6601, 0.8474], ["Si", 0.5713, 0.1843, 0.8324], ["O", 0.6932, 0.2518, 0.8141], ["O", 0.8804, 0.5277, 0.6514], ["O", 0.0116, 0.2687, 0.9549], ["B", 0.3627, 0.475, 0.6334], ["B", 0.9968, 0.8422, 0.8514], ["O", 0.0142, 0.9583, 0.4682], ["B", 0.5075, 0.9197, 0.6582], ["O", 0.1274, 0.5367, 0.8472], ["N", 0.6196, 0.1357, 0.9717], ["Si", 0.6221, 0.7174, 0.4975], ["O", 0.03, 0.3783, 0.6928], ["O", 0.3514, 0.3378, 0.4576], ["O", 0.5359, 0.4533, 0.7192], ["O", 0.7847, 0.4627, 0.8802], ["O", 0.5605, 0.6632, 0.7191], ["N", 0.7827, 0.9403, 0.9535], ["N", 0.0814, 0.9435, 0.8442], ["N", 0.2576, 0.6451, 0.9069], ["Si", 0.7272, 0.9778, 0.5124], ["N", 0.0393, 0.5598, 0.4586], ["B", 0.7795, 0.5237, 0.6766], ["B", 0.401, 0.3355, 0.788], ["B", 0.189, 0.7017, 0.9401], ["O", 0.374, 0.8779, 0.4359], ["O", 0.8526, 0.8375, 0.429], ["B", 0.2473, 0.8673, 0.7505], ["O", 0.6492, 0.0955, 0.5288], ["N", 0.0055, 0.1517, 0.8105], ["O", 0.3433, 0.4198, 0.6712], ["N", 0.4539, 0.2705, 0.9451], ["O", 0.2508, 0.0464, 0.5602], ["N", 0.8686, 0.4997, 0.5513], ["B", 0.1238, 0.6393, 0.4643], ["Si", 0.6276, 0.7949, 0.7128], ["O", 0.3952, 0.8874, 0.6755], ["O", 0.5326, 0.7044, 0.9594], ["N", 0.8661, 0.9226, 0.5312], ["N", 0.3604, 0.4488, 0.8074], ["B", 0.4209, 0.9463, 0.948], ["O", 0.7907, 0.4776, 0.9529], ["B", 0.3004, 0.7575, 0.7905], ["N", 0.1441, 0.6336, 0.9765], ["O", 0.6886, 0.2335, 0.4606], ["B", 0.3375, 0.3412, 0.9339], ["O", 0.9878, 0.5423, 0.7567], ["O", 0.0393, 0.7305, 0.8673], ["Si", 0.088, 0.2379, 0.5184], ["O", 0.3886, 0.298, 0.7474], ["O", 0.2898, 0.7456, 0.7473], ["B", 0.9007, 0.8931, 0.9514], ["O", 0.5066, 0.2827, 0.5079], ["O", 0.9326, 0.7748, 0.9654], ["Si", 0.3464, 0.731, 0.8725], ["B", 0.5519, 0.6596, 0.9205], ["B", 0.9142, 0.9778, 0.4933], ["O", 0.2284, 0.9478, 0.7194], ["N", 0.4547, 0.0137, 0.9176], ["B", 0.7804, 0.3284, 0.8012], ["B", 0.0567, 0.1083, 0.6438], ["B", 0.8593, 0.1894, 0.6716], ["O", 0.8429, 0.2943, 0.6459], ["N", 0.6451, 0.565, 0.5801], ["N", 0.6601, 0.8351, 0.8204], ["O", 0.5533, 0.0557, 0.8079], ["O", 0.3825, 0.2047, 0.6053], ["N", 0.767, 0.129, 0.6919], ["O", 0.9985, 0.963, 0.9355], ["B", 0.9854, 0.2277, 0.776], ["O", 0.0578, 0.0958, 0.5315], ["N", 0.7841, 0.4637, 0.8054], ["B", 0.3146, 0.9746, 0.6901], ["O", 0.8736, 0.3784, 0.4367], ["O", 0.1859, 0.0263, 0.9651], ["O", 0.7432, 0.6558, 0.5204], ["B", 0.5826, 0.5545, 0.701], ["O", 0.2725, 0.4793, 0.604], ["B", 0.1361, 0.0078, 0.5481], ["B", 0.115, 0.3202, 0.9371], ["B", 0.0113, 0.6629, 0.7623], ["Si", 0.6494, 0.2347, 0.5092], ["Si", 0.436, 0.1437, 0.6479], ["B", 0.7549, 0.5738, 0.5525], ["B", 0.0401, 0.2576, 0.7055], ["B", 0.4581, 0.361, 0.4786], ["O", 0.1533, 0.1648, 0.6241], ["O", 0.7418, 0.324, 0.5343], ["O", 0.4707, 0.5317, 0.6217], ["N", 0.4405, 0.2688, 0.8252], ["O", 0.7861, 0.4933, 0.7181], ["O", 0.9858, 0.7528, 0.7342], ["B", 0.7763, 0.5298, 0.8439], ["O", 0.9204, 0.8186, 0.608], ["B", 0.4125, 0.5678, 0.8104]]}, "structure_after_r2scan": {"lattice_angstrom": [[10.88, 0.0, 0.0], [0.0, 10.88, 0.0], [0.0, 0.0, 32.157]], "sites_fractional": [["Si", 0.962, 0.9452, 0.4214], ["Si", 0.2406, 0.2733, 0.4355], ["Si", 0.9721, 0.4831, 0.4218], ["Si", 0.2726, 0.7696, 0.4212], ["Si", 0.4604, 0.9713, 0.4097], ["Si", 0.7714, 0.2775, 0.4214], ["Si", 0.5526, 0.5445, 0.4273], ["Si", 0.7432, 0.7486, 0.4134], ["Si", 0.1238, 0.3781, 0.3836], ["Si", 0.3563, 0.1408, 0.3866], ["Si", 0.1217, 0.8664, 0.3803], ["Si", 0.3847, 0.6211, 0.3853], ["Si", 0.6312, 0.3882, 0.3809], ["Si", 0.8769, 0.1194, 0.385], ["Si", 0.6215, 0.8804, 0.3748], ["Si", 0.8684, 0.6166, 0.3765], ["Si", 0.0023, 0.2457, 0.3406], ["Si", 0.2471, 0.9999, 0.34], ["Si", 0.9983, 0.7443, 0.3372], ["Si", 0.2525, 0.5006, 0.3406], ["Si", 0.4977, 0.2542, 0.3417], ["Si", 0.7534, 0.0081, 0.3375], ["Si", 0.4945, 0.7451, 0.3373], ["Si", 0.7482, 0.4974, 0.3344], ["Si", 0.125, 0.125, 0.296], ["Si", 0.375, 0.375, 0.296], ["Si", 0.125, 0.625, 0.296], ["Si", 0.375, 0.875, 0.296], ["Si", 0.625, 0.125, 0.296], ["Si", 0.875, 0.375, 0.296], ["Si", 0.625, 0.625, 0.296], ["Si", 0.875, 0.875, 0.296], ["Si", 0.0, 0.0, 0.2537], ["Si", 0.25, 0.25, 0.2537], ["Si", 0.0, 0.5, 0.2537], ["Si", 0.25, 0.75, 0.2537], ["Si", 0.5, 0.0, 0.2537], ["Si", 0.75, 0.25, 0.2537], ["Si", 0.5, 0.5, 0.2537], ["Si", 0.75, 0.75, 0.2537], ["Si", 0.125, 0.375, 0.2115], ["Si", 0.375, 0.125, 0.2115], ["Si", 0.125, 0.875, 0.2115], ["Si", 0.375, 0.625, 0.2115], ["Si", 0.625, 0.375, 0.2115], ["Si", 0.875, 0.125, 0.2115], ["Si", 0.625, 0.875, 0.2115], ["Si", 0.875, 0.625, 0.2115], ["Si", 0.0, 0.25, 0.1692], ["Si", 0.25, 0.0, 0.1692], ["Si", 0.0, 0.75, 0.1692], ["Si", 0.25, 0.5, 0.1692], ["Si", 0.5, 0.25, 0.1692], ["Si", 0.75, 0.0, 0.1692], ["Si", 0.5, 0.75, 0.1692], ["Si", 0.75, 0.5, 0.1692], ["Si", 0.125, 0.125, 0.1269], ["Si", 0.375, 0.375, 0.1269], ["Si", 0.125, 0.625, 0.1269], ["Si", 0.375, 0.875, 0.1269], ["Si", 0.625, 0.125, 0.1269], ["Si", 0.875, 0.375, 0.1269], ["Si", 0.625, 0.625, 0.1269], ["Si", 0.875, 0.875, 0.1269], ["Si", 0.9971, 0.0011, 0.0828], ["Si", 0.2486, 0.2521, 0.0835], ["Si", 0.0048, 0.4964, 0.087], ["Si", 0.2498, 0.7494, 0.0863], ["Si", 0.4996, 0.0032, 0.0837], ["Si", 0.7462, 0.2511, 0.0842], ["Si", 0.5016, 0.5018, 0.0835], ["Si", 0.7542, 0.7487, 0.0826], ["Si", 0.126, 0.3813, 0.0413], ["Si", 0.375, 0.1309, 0.0408], ["Si", 0.1228, 0.867, 0.0439], ["Si", 0.3735, 0.6288, 0.0434], ["Si", 0.6263, 0.3783, 0.0399], ["Si", 0.8702, 0.1302, 0.0402], ["Si", 0.6275, 0.8774, 0.0412], ["Si", 0.8816, 0.6119, 0.0436], ["Si", 0.9632, 0.2943, 0.0026], ["Si", 0.2661, 0.9783, 0.0042], ["Si", 0.023, 0.7157, 0.0017], ["Si", 0.2416, 0.5212, 0.9981], ["Si", 0.5113, 0.2452, 0.9965], ["Si", 0.7226, 0.0369, 0.9934], ["Si", 0.4817, 0.7697, 0.0011], ["Si", 0.8013, 0.4499, 0.0035], ["B", 0.8069, 0.081, 0.7436], ["N", 0.8026, 0.0247, 0.7798], ["N", 0.0238, 0.1735, 0.6846], ["Si", 0.265, 0.1847, 0.5902], ["Si", 0.6011, 0.7103, 0.8421], ["B", 0.8637, 0.3751, 0.5374], ["O", 0.0989, 0.5252, 0.5509], ["N", 0.9055, 0.3242, 0.7757], ["O", 0.6484, 0.8692, 0.4974], ["O", 0.534, 0.2899, 0.6744], ["Si", 0.5373, 0.1521, 0.9271], ["O", 0.1462, 0.2374, 0.473], ["O", 0.6039, 0.9141, 0.7497], ["O", 0.5441, 0.6099, 0.8093], ["O", 0.825, 0.0436, 0.4765], ["O", 0.9655, 0.3105, 0.5242], ["Si", 0.9607, 0.3988, 0.6541], ["O", 0.6114, 0.5471, 0.9153], ["Si", 0.1562, 0.4273, 0.5833], ["O", 0.0249, 0.0302, 0.6263], ["N", 0.6397, 0.6706, 0.4463], ["N", 0.5025, 0.6767, 0.5261], ["N", 0.2707, 0.8996, 0.7983], ["B", 0.1077, 0.9384, 0.9469], ["O", 0.8106, 0.7916, 0.7231], ["O", 0.1061, 0.4374, 0.9186], ["B", 0.7812, 0.7947, 0.8427], ["O", 0.6202, 0.1847, 0.8873], ["O", 0.1059, 0.2583, 0.7502], ["Si", 0.4535, 0.3774, 0.7058], ["N", 0.503, 0.7192, 0.886], ["Si", 0.2118, 0.504, 0.8901], ["O", 0.5268, 0.4656, 0.47], ["N", 0.3827, 0.8836, 0.9815], ["Si", 0.9715, 0.839, 0.5627], ["N", 0.6603, 0.5593, 0.6633], ["B", 0.968, 0.9256, 0.6405], ["B", 0.5992, 0.5471, 0.6246], ["O", 0.9527, 0.9044, 0.6811], ["N", 0.2004, 0.2951, 0.5575], ["O", 0.0439, 0.3922, 0.6135], ["O", 0.5645, 0.0656, 0.6399], ["O", 0.1525, 0.8252, 0.9386], ["B", 0.0522, 0.0639, 0.8291], ["B", 0.9822, 0.5738, 0.5504], ["B", 0.9278, 0.8242, 0.7122], ["N", 0.3354, 0.4042, 0.888], ["O", 0.2136, 0.7158, 0.4659], ["B", 0.7275, 0.4996, 0.9178], ["B", 0.552, 0.6168, 0.5568], ["O", 0.3312, 0.4556, 0.965], ["O", 0.2856, 0.8722, 0.8717], ["Si", 0.872, 0.474, 0.7607], ["O", 0.1099, 0.8941, 0.5557], ["Si", 0.6643, 0.9682, 0.7932], ["O", 0.2301, 0.2725, 0.9422], ["N", 0.3448, 0.687, 0.8235], ["O", 0.0987, 0.6906, 0.7951], ["O", 0.8828, 0.866, 0.8483], ["O", 0.6535, 0.8864, 0.6691], ["B", 0.3935, 0.3838, 0.8492], ["B", 0.0948, 0.6485, 0.8353], ["O", 0.3667, 0.1266, 0.6818], ["O", 0.9743, 0.6981, 0.5487], ["B", 0.2192, 0.9152, 0.8383], ["N", 0.7526, 0.6684, 0.8529], ["Si", 0.5986, 0.2024, 0.8377], ["O", 0.7278, 0.2615, 0.8223], ["O", 0.8818, 0.5252, 0.654], ["O", 0.0137, 0.2731, 0.9555], ["B", 0.363, 0.4796, 0.6363], ["B", 0.0053, 0.8482, 0.8527], ["O", 0.0221, 0.9588, 0.4685], ["B", 0.5541, 0.959, 0.6623], ["O", 0.1379, 0.537, 0.8469], ["N", 0.618, 0.14, 0.9759], ["Si", 0.627, 0.7189, 0.4985], ["O", 0.0484, 0.3921, 0.6953], ["O", 0.3567, 0.3404, 0.4579], ["O", 0.5167, 0.5032, 0.7201], ["O", 0.7855, 0.4662, 0.8822], ["O", 0.5928, 0.6983, 0.7191], ["N", 0.7747, 0.9358, 0.9603], ["N", 0.0885, 0.95, 0.8451], ["N", 0.2584, 0.649, 0.9084], ["Si", 0.7372, 0.9793, 0.513], ["N", 0.0366, 0.5583, 0.4617], ["B", 0.7795, 0.5235, 0.6788], ["B", 0.4303, 0.351, 0.7907], ["B", 0.1856, 0.7045, 0.9406], ["O", 0.3728, 0.8771, 0.4354], ["O", 0.8546, 0.8392, 0.4301], ["B", 0.2816, 0.8924, 0.7537], ["O", 0.6551, 0.095, 0.529], ["N", 0.035, 0.1715, 0.8151], ["O", 0.3432, 0.4213, 0.6735], ["N", 0.4567, 0.2761, 0.9472], ["O", 0.2591, 0.0521, 0.5663], ["N", 0.8702, 0.4999, 0.5527], ["B", 0.1236, 0.6365, 0.4661], ["Si", 0.6666, 0.8255, 0.7154], ["O", 0.4438, 0.9239, 0.6803], ["O", 0.5394, 0.6959, 0.9622], ["N", 0.8763, 0.9263, 0.5323], ["N", 0.3746, 0.459, 0.809], ["B", 0.4242, 0.9496, 0.9473], ["O", 0.7847, 0.4833, 0.9549], ["B", 0.3165, 0.7735, 0.7926], ["N", 0.1441, 0.6364, 0.9777], ["O", 0.6872, 0.2322, 0.4602], ["B", 0.3415, 0.3469, 0.9349], ["O", 0.9735, 0.5755, 0.7511], ["O", 0.0484, 0.7321, 0.863], ["Si", 0.0962, 0.2408, 0.5214], ["O", 0.428, 0.3109, 0.7501], ["O", 0.3223, 0.7701, 0.7492], ["B", 0.8939, 0.8886, 0.956], ["O", 0.5104, 0.2817, 0.5086], ["O", 0.9246, 0.7701, 0.968], ["Si", 0.3487, 0.7368, 0.8746], ["B", 0.5503, 0.6545, 0.9221], ["B", 0.9249, 0.9821, 0.4946], ["O", 0.2738, 0.9799, 0.724], ["N", 0.459, 0.0222, 0.9185], ["B", 0.807, 0.3428, 0.8066], ["B", 0.0787, 0.1256, 0.6486], ["B", 0.8866, 0.192, 0.6822], ["O", 0.8568, 0.29, 0.6558], ["N", 0.6456, 0.5639, 0.5812], ["N", 0.6668, 0.8475, 0.827], ["O", 0.5777, 0.0765, 0.8119], ["O", 0.4029, 0.2187, 0.6061], ["N", 0.8022, 0.1297, 0.706], ["O", 0.9862, 0.9655, 0.9416], ["B", 0.0156, 0.2499, 0.781], ["O", 0.0699, 0.0973, 0.5332], ["N", 0.7955, 0.4785, 0.808], ["B", 0.3607, 0.0081, 0.6953], ["O", 0.8739, 0.3775, 0.438], ["O", 0.1829, 0.0252, 0.9648], ["O", 0.7468, 0.6556, 0.5214], ["B", 0.5872, 0.5874, 0.7013], ["O", 0.2707, 0.4857, 0.6076], ["B", 0.1464, 0.0125, 0.5522], ["B", 0.1188, 0.3248, 0.9378], ["B", 0.0316, 0.6812, 0.7601], ["Si", 0.6538, 0.2339, 0.5094], ["Si", 0.4701, 0.1774, 0.6495], ["B", 0.7559, 0.5728, 0.5535], ["B", 0.069, 0.2753, 0.7107], ["B", 0.4635, 0.3609, 0.4794], ["O", 0.1825, 0.1764, 0.6317], ["O", 0.7478, 0.3226, 0.5339], ["O", 0.4712, 0.536, 0.624], ["N", 0.4713, 0.2894, 0.8291], ["O", 0.7821, 0.4844, 0.7196], ["O", 0.0258, 0.7806, 0.7342], ["B", 0.7813, 0.5394, 0.8469], ["O", 0.9324, 0.8409, 0.6113], ["B", 0.4205, 0.5809, 0.8114]]}, "definitions": "The barrier for holes is the channel's valence edge less the insulator's, and that for electrons is the insulator's conduction edge less the channel's. By our own rule, the glass's valence edge passes over one filled level for every 20 anions, which in oxides usually puts it 0.2 to 0.7 eV under the highest, and with nitrogen can put it further. Its conduction edge passes over up to as many empty levels that are spread over fewer than ten atoms.", "run_times": ["r²SCAN and HSE06 on the channel's crystal in our DFT code (8 atoms): 26 s on 16 vCPUs (Intel Xeon).", "melt, quench and vibrations of the glass with PET-MAD, 6 runs (129 atoms): 1,791 to 3,150 s each on 4 vCPUs (AMD EPYC, Intel Xeon).", "r²SCAN relaxation of the glass in our DFT code, 6 runs (129 atoms): 196 to 467 s each on 16 vCPUs (AMD EPYC, Intel Xeon).", "levels of the glass in our DFT code, once with HSE06 and twice with dielectric-dependent PBE0, 6 runs (129 atoms): 219 to 425 s each on 16 vCPUs (AMD EPYC, Intel Xeon).", "melt and quench of the insulator on the channel with PET-MAD, 10 runs (248 atoms): 648 to 3,205 s each on 16 vCPUs (AMD EPYC, Intel Xeon).", "r²SCAN relaxation of the stack in our DFT code, 10 runs (248 atoms): 106 to 314 s each on 16 vCPUs (AMD EPYC, Intel Xeon)."]}